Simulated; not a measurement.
{"formula": "Ac3WO6Cl3", "space_group": "P6_3/m", "property": "relaxed structure and formation energy", "method": {"name": "r²SCAN", "program": "our DFT code", "known_error": "On oxides and halides in our tests, it missed measured formation enthalpies by 0.07 eV per atom and volumes by 1% on average."}, "notes": ["A learned potential took the relaxation's first steps, and DFT finished it. No distortion of lower symmetry was looked for, except any that an order of spins or orbitals brings, so the crystal may be unstable against one.", "The values with spin–orbit coupling rest on a further run, with no atom moved. All the others leave it out. In our tests on six compounds, our DFT code and VASP differed by 0.01 eV per atom on average in the coupling's effect on the formation energy.", "The hull is built from a list of measured and predicted phases of these elements, in the same method. Most of those were relaxed by a learned potential and then loosely by DFT, which in a few left the potential's cell as it was.", "In our tests the cohesive energies of 22 transition metals missed by 0.4 eV per atom on average, and a compound carries its elements' errors in proportion.", "The formation energy is relative to fcc Ac, bcc W, O₂ molecules and Cl₂ molecules.", "Our list of phases has no other structure of this formula, so none was compared.", "Actinium has no stable isotope, so this crystal is radioactive.", "In a wide-gap oxide of Ti, V, Nb, Ta, Mo or W, the gap in r²SCAN is typically 0 to 15% below the measured edge of absorption, by our tests."], "values": {"formation_energy_eV_per_atom": -3.257, "energy_above_hull_meV_per_atom": 0, "cohesive_energy_eV_per_atom": 6.29, "band_gap_eV": 3.54, "gap_is_direct": false, "least_direct_gap_eV": 3.59, "density_g_per_cm3": 7.81, "volume_Å3_per_atom": 17.47, "magnetic_order": "none", "formation_energy_with_spin_orbit_eV_per_atom": -3.247, "band_gap_with_spin_orbit_eV": 3.53, "least_direct_gap_with_spin_orbit_eV": 3.58, "dimensions_of_bonding": 3, "is_polar": false, "nearest_neighbours_Å": {"W–O": 1.94, "Ac–O": 2.52, "Ac–Cl": 3.05}, "neighbours": {"Ac": "6 O (2 at 2.52, 2 at 2.63 and 2 at 2.76 Å) and 4 Cl (1 at 3.05, 2 at 3.13 and 1 at 3.17 Å)", "W": "6 O at 1.94 Å [WO₆ trigonal prism]", "O": "1 W at 1.94 Å and 3 Ac (1 at 2.52, 1 at 2.63 and 1 at 2.76 Å)", "Cl": "4 Ac (1 at 3.05, 2 at 3.13 and 1 at 3.17 Å)"}, "shortest_distances_of_other_pairs_Å": {"Ac–W": 3.72}, "lowest_mixture_of_other_formulas": [{"formula": "Ac2W2O9", "space_group": "P-1", "share_of_atoms": 0.5, "formation_energy_eV_per_atom": -3.066, "structure_is_by_analogy": true}, {"formula": "AcOCl", "space_group": "P4/nmm", "share_of_atoms": 0.346, "formation_energy_eV_per_atom": -3.519, "structure_is_from": "the Materials Project"}, {"formula": "AcCl3", "space_group": "P6_3/m", "share_of_atoms": 0.154, "formation_energy_eV_per_atom": -2.89, "structure_is_from": "the Materials Project"}], "energy_above_that_mixture_meV_per_atom": -61}, "structure": {"cell": {"a": 9.692, "c": 5.582}, "sites": [["Ac", "6h", 0.4049, 0.09, 0.25], ["W", "2c", "1/3", "2/3", 0.25], ["O", "12i", 0.1674, 0.5295, 0.0279], ["Cl", "6h", 0.0472, 0.8057, 0.25]], "relaxed_in": "r²SCAN", "before_relaxation": {"source": "a guess, made by putting other elements into another crystal's structure, and relaxing or resizing it with learned potentials", "space_group": "P6_3/m", "cell": {"a": 9.648, "c": 5.567}, "sites": [["Ac", "6h", 0.4093, 0.091, 0.25], ["W", "2c", "1/3", "2/3", 0.25], ["O", "12i", 0.1672, 0.5273, 0.0272], ["Cl", "6h", 0.0469, 0.8077, 0.25]]}}, "notes_on_the_results": {"notes": ["Through its 6 O and 4 Cl, Ac shares faces with 4 Ac, edges with 4 Ac and 3 W, and corners with 4 Ac. Through its 6 O, W shares edges with 9 Ac.", "The relaxed crystal is itself among the listed phases, one built by analogy with a form of La₃WO₆Cl₃.", "No moments survive from a start with parallel spins.", "The band gap is indirect, from K to Γ. The least direct gap lies at Γ."]}, "run_times": {"relaxation_and_ground_state": ["The learned potential PET-MAD, first guess at the structure, which DFT may not use (26 atoms): 10 s on 4 vCPUs (AMD EPYC).", "Our DFT code, r²SCAN single point, 2 runs (26 atoms): 26 s (16 k-points) and 68 s (36 k-points, spin-polarised) on 4 vCPUs (Intel Xeon).", "Our DFT code, r²SCAN single point (26 atoms, 112 k-points): 19 s on 16 vCPUs (Intel Xeon).", "Our DFT code, r²SCAN relaxation (26 atoms, 36 k-points, 6 steps): 61 s on 16 vCPUs (Intel Xeon).", "Our DFT code, r²SCAN single point with band energies, 2 runs (26 atoms, 36 k-points): 21 s (bands at 18 k-points) and 42 s (bands at 54 k-points) on 16 vCPUs (Intel Xeon).", "Our DFT code, r²SCAN+SOC single point with band energies (26 atoms, 16 k-points, bands at 10 k-points): 3.4 min on 16 vCPUs (Intel Xeon).", "Together these used 99 vCPU-minutes."]}}